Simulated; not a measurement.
{"formula": "Y3RhSe2", "space_group": "Immm", "property": "electric field gradients and quadrupole couplings", "method": {"name": "r²SCAN", "program": "dft", "known_error": "In our tests on 74 crystals, none a known magnet or with a U, 83 quadrupole couplings lay typically 10% from the measured ones, but small ones can be far off, and in four salts with nearly degenerate d orbitals Fe's Mössbauer splittings were mostly 1.6 to 3 times too large."}, "notes": ["The gradients are for atoms at rest. Vzz is the tensor's principal value of largest size. A site's number counts its element's sites in the structure's order.", "The gradients are those of the magnetic state, whose order, uneven filling of the orbitals or slight distortion can give a site a gradient or an asymmetry that the structure's symmetry forbids. Where it makes a site's atoms differ, the largest is given."], "caution": "Some of these results are doubtful; see the notes after them.", "structure": {"cell": {"a": 3.967, "b": 5.831, "c": 12.571}, "sites": [["Y", "2a", 0, 0, 0], ["Y", "4i", 0, 0, 0.3511], ["Rh", "2d", 0.5, 0, 0.5], ["Se", "4j", 0.5, 0, 0.1731]], "relaxed_in": "r²SCAN", "starting_structure": "a calculated one from the Alexandria database"}, "values": {"sites": {"Y1": {"Vzz_1e21_V_per_m2": -7.65, "asymmetry": 0.22}, "Y2": {"Vzz_1e21_V_per_m2": -1.92, "asymmetry": 0.05}, "Rh": {"Vzz_1e21_V_per_m2": -11.9, "asymmetry": 0.17, "Vzz_axis": "along b (towards a neighbouring Y)"}, "Se": {"Vzz_1e21_V_per_m2": 2.62, "asymmetry": 0.06}}}, "ground_state": {"method": "r²SCAN", "program": "dft", "energy_above_hull_meV_per_atom": 59, "magnetic_order": "antiferromagnetic"}, "notes_on_the_results": {"notes": ["By Löwdin's projections, Rh's d orbitals hold 8.53 electrons, and dxy + dx²−y² − (dxz + dyz)/2 − dz² is −0.01, with z along the axis of Vzz. These counts move charge from anions to cations, so they compare only between sites with like neighbours, and to about 0.03 electron. A positive imbalance makes Vzz more positive, but uneven p orbitals, which aren't counted, often outweigh it.", "At Y1, Y2 and Se, a coarser mesh of k-points may change the gradient by up to a quarter, or by 0.04 × 10²¹ V/m² where it is small.", "The remaining notes are on the crystal's structure and ground state.", "Only some starts reach its moments, and DFT often gives such a metal moments that the real one lacks, so this one's may not be real."]}, "run_times": {"this_property": ["r²SCAN single point with electric field gradients, 2 runs (12 atoms, spin-polarised): 43 s (324 k-points) and 85 s (672 k-points) on 16 vCPUs (AMD EPYC).", "r²SCAN single point (12 atoms, 324 k-points, spin-polarised): 55 s on 16 vCPUs (AMD EPYC).", "Together these used 49 vCPU-minutes."]}}